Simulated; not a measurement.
{"formula": "Pt2B", "space_group": "Fddd", "property": "Bader charges", "method": {"name": "r²SCAN, with Bader's analysis of the density", "program": "our DFT code", "known_error": "In our tests on over 100 crystals, our DFT code's and VASP's mean charges of an element differed by 0.01 e in the median, and by about 0.3 e at most, in perchlorates, where our DFT code's match a calculation with all the electrons."}, "notes": ["A Bader charge is not an oxidation state: in a salt it's usually smaller, and in an alloy it also counts how the atoms share the space.", "Our own script averages the atoms' charges, and gives any maximum of the density on a bond between two like atoms of a non-metal or metalloid to those atoms.", "Electrons between the atoms, as in an electride, count as an atom's unless the density has a maximum there.", "The values leave out spin–orbit coupling."], "caution": "The crystal's structure or ground state is in some doubt; see the notes after the results.", "values": {"mean_charges_e": {"Pt": -0.24, "B": 0.48}, "mean_basin_volumes_Å3": {"Pt": 16.7, "B": 6.0}}, "structure": {"origin_choice": 2, "cell": {"a": 6.693, "b": 8.708, "c": 10.797}, "sites": [["Pt", "32h", 0.0832, 0.3449, 0.0002], ["B", "16g", 0.125, 0.125, 0.3414]], "relaxed_in": "r²SCAN", "starting_structure": "a calculated one from the Alexandria database"}, "ground_state": {"method": "r²SCAN", "program": "our DFT code", "energy_above_hull_meV_per_atom": 16, "magnetic_order": "none"}, "notes_on_the_results": {"notes": ["The remaining notes are on the crystal's structure and ground state.", "The crystal lies 16 meV per atom above another structure of this formula, one built by analogy with a form of Pd₂B, in space group Pnnm."]}, "run_times": {"this_property": ["Our DFT code, r²SCAN single point with Bader charges (12 atoms, 576 k-points): 34 s on 4 vCPUs (AMD EPYC)."]}}